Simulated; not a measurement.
{"formula": "Li2Ba2SbAs", "space_group": "P-6m2", "property": "point defect", "of": {"defect": "C on As's site"}, "method": {"name": "r²SCAN+rVV10 supercell at one k-point, searched from several starting structures in PBEsol, corrected for its size, and set against HSE06's band edges", "program": "VASP 6.6.1, with our DFT code for the band edges and the permittivity, and pydefect 0.10.1 for the correction", "known_error": "Twenty-four acceptors' levels were 0.26 eV from measured ones on average, and mostly too deep; formation energies were 0.5 eV off for Schottky and Frenkel pairs, nearly all in halides, and a like calculation of neutral oxygen vacancies was 0.8 eV off."}, "notes": ["Charges from +3 to −1 were calculated, in a supercell of 48 atoms whose images lie 9.5 Å apart. There, at one mean-value k-point, away from Γ, VASP relaxed 19 defect structures with PBEsol, and then, with r²SCAN+rVV10, the best at each charge that the defect held. A relaxation stops, often at its first step in the second functional, once it is predicted to gain under 4 meV more in the first or 8 meV in the second, and that gain is counted. One that runs out of steps may have up to 50 meV left. The size correction (after Kumagai and Oba) uses a static permittivity of 17 to 29 by axis.", "The remaining notes are on the crystal's structure and ground state.", "Without spin–orbit coupling, a narrow gap in r²SCAN+rVV10 of a compound of Sb, Te, Hg or Tl can be too wide as well as too narrow.", "With spin–orbit coupling a gap in r²SCAN+rVV10 is usually too narrow, so it needn't be nearer the real one than the gap without."], "caution": "Some of these results are doubtful; see the notes after them.", "values": {"host_band_gap_eV": 1.34, "stable_charges": [2, 0, -1], "transition_levels": [{"charges": "+2/0", "above_valence_band_eV": 0.18, "below_conduction_band_eV": 1.16}, {"charges": "0/-1", "above_valence_band_eV": 0.83, "below_conduction_band_eV": 0.51}], "formation_energy_with_fermi_level_at_valence_band_top_eV": {"+3": 3.03, "+2": 2.62, "+1": 2.99, "0": 2.99, "-1": 3.81}, "formation_energy_with_fermi_level_in_mid_gap_eV": 2.99, "growth_for_these_energies": {"favours_the_defect": "most", "chemical_potentials_from_elements_at_0_K_eV": {"C": -0.24, "As": -3.57}, "in_equilibrium_with": ["the phases into which the crystal would decompose, in its place", "elemental Ba", "elemental Li", "solid LiBaAs (structure by analogy)", "solid Ba₂C₃ from our own calculations"]}, "unpaired_electrons": {"+2": 1, "0": 1, "-1": 0}, "capture_of_a_carrier": {"charge_before": -1, "captures": "hole", "zero_phonon_line_eV": 0.83, "relaxation_energy_eV": 0.36, "mean_phonon_energy_meV": 25, "huang_rhys_factor": 14.0, "classical_barrier_to_nonradiative_capture_eV": 0.16, "emission_peak_if_radiative_eV": 0.47, "emission_width_at_300_K_eV": 0.33}}, "structure": {"cell": {"a": 4.76, "c": 8.955}, "sites": [["Li", "1a", 0, 0, 0], ["Li", "1d", "1/3", "2/3", 0.5], ["Ba", "2i", "2/3", "1/3", 0.2402], ["Sb", "1b", 0, 0, 0.5], ["As", "1c", "1/3", "2/3", 0]], "relaxed_in": "r²SCAN+rVV10", "starting_structure": "a calculated one from the Open Quantum Materials Database"}, "ground_state": {"method": "r²SCAN+rVV10", "program": "our DFT code", "energy_above_hull_meV_per_atom": 14, "magnetic_order": "none"}, "notes_on_the_results": {"notes": ["Aligned by the mean electrostatic potential, HSE06's valence-band top lies 0.20 eV below r²SCAN+rVV10's, and its conduction-band bottom 0.12 eV above r²SCAN+rVV10's, whose gap is 1.03 eV with the supercell's settings. These values leave out spin–orbit coupling, which narrows the ground state's gap by 0.16 eV. Unless it is said below, a deep level stays put while those edges move, so its depth changes by that edge's shift.", "The level (+2/0) takes more than one electron at once (negative U), and there the charge +1 lies 0.18 eV higher.", "At a charge of −1, it has 3 Li at 2.34 to 2.39 Å and 4 Ba at 2.99 to 3.57 Å, where As had 3 Li at 2.75 Å and 6 Ba at 3.49 Å (of which 2 Ba are now 3.77 to 3.82 Å away), and lies 0.4 Å off the site. At a charge of 0, with one unpaired electron and 81% of the atoms' spin on one C, it has 3 Li at 2.50 to 2.71 Å and 6 Ba at 3.08 to 3.59 Å, where As had 3 Li at 2.75 Å and 6 Ba at 3.49 Å. At a charge of +2, with one unpaired electron and 65% of the atoms' spin on one C, it has 1 As at 1.84 Å, 1 Li at 1.91 Å and 2 Ba at 3.20 to 3.26 Å, where As had 3 Li at 2.75 Å and 6 Ba at 3.49 Å (of which 2 Li are now 3.55 to 4.53 Å away and 4 Ba are now 4.77 to 4.91 Å away), and lies 3.7 Å off the site.", "These energies put the crystal 14 meV per atom above its competing phases of other formulas, which is within the functional's error, so it is taken as level with them, which narrows the chemical potentials' range or fixes them.", "At a charge of −1 the defect can capture a hole from the valence-band top, which frees 0.83 eV. The atoms then move, by 3.4 amu^½ Å in mass-weighted distance, and give 0.36 eV to phonons, so the emission peaks at 0.47 eV. Of that relaxation, 0.10 eV is the correction for the cell's size, mostly for the ions' polarisation beyond it. The motion and its forces are only those within the cell. By the forces that set off that motion, the phonons' mean energy is 25 meV, and so the Huang–Rhys factor is 14. That makes the band 0.22 eV wide at half its height in the cold, and 0.33 eV at 300 K. The two states' parabolas cross 0.16 eV up, which is the classical barrier to capture without light. Any error in HSE06's gap passes into these energies. Stiff modes rule the phonons' mean energy, so the Huang–Rhys factor is a lower bound. In our tests in GaN, this method's emission peaks were 0.15 to 0.9 eV too low.", "That near the valence-band top, and at so high a charge, (+2/0) may not lie in the gap at all, given the error of the correction for the cell's size.", "At a charge of +3, where it isn't stable, the last carriers may be the band's own, which only so small a cell holds near the defect. The level (+2/0) lies inside r²SCAN's own valence band, and would leave the gap if it moved with that edge to HSE06's. At a charge of +2 it has moved so far that it is really an interstitial beside a vacancy. Only the nearest neighbours are listed, so longer bonds may be left out."]}, "run_times": {"this_property": ["Our DFT code, r²SCAN single point, 2 runs (6 atoms): 8 s (75 k-points) and 16 s (320 k-points) on 4 vCPUs (Intel Xeon).", "Our DFT code, r²SCAN single point with band energies, 3 runs (6 atoms): from 9 s (75 k-points, bands at 18 k-points) to 17 s (75 k-points, bands at 56 k-points) on 4 vCPUs (Intel Xeon), summing to 39 s.", "Our DFT code, HSE06 single point with band energies (6 atoms, 108 k-points, bands at 1 k-point): 53 s on 16 vCPUs (Intel Xeon).", "Our DFT code, r²SCAN DFPT Γ-point phonons, permittivity and Born charges with their ground state (6 atoms, 196 k-points, further k-points of its own for the field's response): 49 s on 16 vCPUs (Intel Xeon).", "pydefect, finite-size charge corrections, 28 runs: 2 to 4 s each on 4 vCPUs, summing to 71 s.", "Its runs, timed or not, include those on the perfect crystal, and any on an element, but not those behind its hull of competing phases."]}}